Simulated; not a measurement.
{"property": "migration barrier, by several methods", "host": "InGaZnO4", "host_structure": "ordered crystalline", "defect": "interstitial Ag", "charge": 2, "unpaired_electrons": 1, "definition": "The highest point of the lowest path that was found on which the guest can travel without end in at least one direction, counted from the defect's lowest form (a form is a relaxed local minimum), at a fixed charge and spin. As for diffusion in equilibrium, the path needn't pass through that form, though a guest that starts there has to get out of it first. The guest may take a host atom's site while that atom stays beside it (within 3.3 Å for the lowest form, unless the path has a lower one, and about 4.6 Å on the way, or 0.3 Å more in the larger cell). It leaves out the energy to form the defect, and any trapping at others. That path is r²SCAN's, for travel along [0 1 0]. A rough first look in r²SCAN tried the charges +2, +1 and 0, and set aside 0, for which it had no lowest form that held its carriers. This one was taken as the lowest of the rest over part of the gap. It needn't be the stable one at a given Fermi level.", "in_every_method": "The structures are r²SCAN's, in fixed supercells on the host's r²SCAN lattice, and the other methods' values are at those. A method shares the doubts of those that it builds on. There is no zero-point, thermal or spin–orbit term, and the two functionals have no added dispersion term. The number of unpaired electrons is held. A charged cell has a uniform background, and no correction, which would nearly cancel in a barrier.", "check_against_measurements": "The only measured barriers of interstitials in oxides were of H, Li and He in TiO₂, SnO₂ and In₂O₃. The methods agreed far better with each other than with those. The search can miss a lower form or path, which no later method would mend, and a measured barrier can include trapping or be along a harder direction.", "methods": [{"method": "r²SCAN", "program": "dft", "how": "Plane-wave PAW DFT, on the host's r²SCAN lattice, with the supercell fixed and all atoms free. Forms were relaxed from many starts and joined by climbing-image elastic bands, in r²SCAN at 420 eV, in 84 sites with one mean-value k-point. The search then went on from its low forms and hops in 252 sites with one mean-value k-point. In all it took 167 relaxations and 121 bands in r²SCAN. r²SCAN's barrier is from single points on the deciding structures, at 520 eV with 2×2×2 k-points. Those runs were made earlier, and aren't among the times below.", "known_error": "It missed 5 measured barriers in oxides by 0.42 eV on average (at worst 1.16 too low).", "doubts": ["Some of these results are doubtful; see the notes after them."], "barrier_eV": 0.73, "notes_on_the_results": {"doubts": ["In r²SCAN a form with the displaced host atom further from the guest, or the host further rearranged, lies up to 0.2 eV below the lowest compact form. It isn't the zero here, so the barrier may be too low by that much, or the defect may break up before it travels."]}}, {"method": "HSE06", "program": "dft", "how": "r²SCAN's value, plus the change from r²SCAN to HSE06 in self-consistent single points, in 84 sites at 520 eV with one mean-value k-point.", "known_error": "It missed 5 measured barriers in oxides by 0.44 eV on average (at worst 1.17 too low).", "barrier_eV": 0.77}, {"method": "RPA+ on r²SCAN's orbitals", "program": "dft", "how": "r²SCAN's value, plus the change from r²SCAN to exact exchange with random-phase correlation and a local short-range correction, evaluated once on r²SCAN's orbitals. That is for the whole cell of 84 sites at 500 eV, without the cores' correlation, at the one k-point (½, ½, 0).", "known_error": "It missed 5 measured barriers in oxides by 0.47 eV on average (at worst 1.16 too low). Another k-point moved its change by up to 0.24 eV in a test with a small gap, and by 0.03 or less in four others.", "doubts": ["Some of these results are doubtful; see the notes after them."], "barrier_eV": 0.66, "each_run_with_its_scf": ["28.0 minutes on 32 vCPUs, with 30 GiB", "64.7 minutes on 32 vCPUs, with 30 GiB"], "notes_on_the_results": {"doubts": ["r²SCAN's gap at that k-point is only 0.42 eV in one structure, and the RPA is unsure at small gaps."]}}, {"method": "RPA+ on HSE06's orbitals", "program": "dft", "how": "HSE06's value, plus the change from HSE06 to exact exchange with random-phase correlation and a local short-range correction, evaluated once on HSE06's orbitals. That is for the whole cell of 84 sites at 500 eV, without the cores' correlation, at the one k-point (½, ½, 0).", "known_error": "It missed 5 measured barriers in oxides by 0.47 eV on average (at worst 1.16 too low). Other k-points moved its change by up to 0.05 eV in five hops in Si and Ge.", "barrier_eV": 0.68, "each_run_with_its_scf": ["46.8 minutes on 60 vCPUs, with 47 GiB", "44.8 minutes on 60 vCPUs, with 47 GiB"]}, {"method": "CCSD(T) embedded in RPA+", "program": "dft", "how": "The value in RPA+ on HSE06's orbitals, plus the change when coupled cluster with singles, doubles and perturbative triples replaces it for a region around the defect, in the same cell and at the same k-point. It keeps about 8 to 11 virtual natural orbitals for each occupied one, with an MP2 correction for more. The rest of the crystal stays in RPA+.", "known_error": "It missed 5 measured barriers in oxides by 0.46 eV on average (at worst 1.13 too low). A larger region or more virtual orbitals moved it by up to 0.03 eV in five simple closed-shell hops.", "why_null": "It wasn't run, since a region of whole shells, with all the nearest neighbours of the atoms that change, would have over about 33 occupied orbitals, the limit that was set for these machines' memory.", "barrier_eV": null}], "structures": {"about": "r²SCAN's places in the smaller cell, in Å, of the atoms near the change, at the minimum and then at the saddle, where like atoms are paired by nearness. The saddle needn't lie beside the minimum, so the arrows needn't show a single hop, and an atom's periodic image may be nearer to the guest than the place that is shown.", "unit_cell_ang": [[5.758, 0.0, 0.0], [0.0, 3.296, 0.0], [-2.003, 0.0, 8.598]], "supercell_ang": [[3.755, 0.0, 8.598], [-5.758, 9.887, 0.0], [-5.758, -9.887, 0.0]], "atoms": ["Ag 0.00 0.00 0.00 → -1.99 0.39 -1.31", "Zn -1.15 1.85 -1.57 → -0.01 0.38 0.14", "O 2.03 0.45 0.26 → 1.88 0.41 0.23", "O -1.35 2.14 0.30 → -1.27 1.98 0.23", "O -0.15 0.32 -2.14 → -0.03 0.40 -2.27", "O -3.09 2.00 -1.92 → -3.27 2.01 -1.88", "O -0.23 3.52 -2.14 → -0.17 3.58 -2.20", "O -1.39 -1.47 0.31 → -1.27 -1.21 0.09", "O -0.33 0.31 2.16 → -0.32 0.34 2.21", "O -3.09 -1.27 -2.00 → -3.27 -1.30 -1.89", "In -1.10 2.09 -4.06 → -0.99 2.04 -3.55", "Ga -3.24 2.03 0.12 → -3.23 2.10 0.14", "Ga -3.19 -1.30 -0.06 → -3.22 -1.38 0.11", "O -4.05 0.36 0.18 → -4.07 0.36 0.29", "Zn -0.18 3.77 -0.02 → -0.24 3.62 -0.23", "O -2.16 0.31 -4.20 → -2.20 0.32 -4.07", "In -1.17 -1.32 -3.15 → -1.03 -1.33 -3.33", "In -4.03 0.36 -3.08 → -4.15 0.36 -3.15", "Zn 1.68 0.30 2.38 → 1.71 0.34 2.52", "Zn -0.21 -2.98 -0.14 → -0.24 -2.91 -0.18", "Ga 2.73 -1.32 -0.05 → 2.69 -1.30 -0.07", "Ga -1.24 2.01 2.41 → -1.24 2.02 2.45", "Ga -1.30 -1.35 2.46 → -1.24 -1.30 2.52", "Ga 2.73 2.09 -0.24 → 2.69 2.03 -0.24"]}, "run_times": ["r²SCAN single point, in the DFT code, 2 runs (85 atoms): 16 to 17 s each on 16 vCPUs (AMD EPYC).", "HSE06 single point, in the DFT code, 2 runs (85 atoms): 100 to 129 s each on 16 vCPUs (AMD EPYC).", "RPA+ single point on r²SCAN's orbitals, in the DFT code, 2 runs (85 atoms): 1,682 to 3,882 s each on 32 vCPUs (AMD EPYC).", "RPA+ single point on HSE06's orbitals, in the DFT code, with no result, 2 runs (85 atoms): 1,029 to 1,280 s each on 32 vCPUs (AMD EPYC).", "RPA+ single point on HSE06's orbitals, in the DFT code, 2 runs (85 atoms): 2,691 to 2,811 s each on 60 vCPUs (Intel Xeon)."]}